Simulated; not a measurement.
{"formula": "Sr5Si2N6", "space_group": "C2/c", "property": "orbital make-up of the electronic states", "method": {"name": "r²SCAN, with Löwdin's projections of the states", "program": "our DFT code", "known_error": "In our tests on 61 crystals, our DFT code and VASP agreed within 0.05 eV on a centre and 1 point on a share nine times in ten, but another choice of orbitals often changes a share by 10 to 60% of itself, and typically moves a centre by 0.1 eV, or by 0.3 for an early metal's d and 0.7 for a metal's p."}, "notes": ["Our DFT code projects the states on free atoms' orbitals, made orthogonal by Löwdin's method, and our own script averages over energy, so counts and shares are approximate.", "A shell's centre is the mean energy of the middle 80% of its filled states, over all its element's atoms, and its marks are the means around their 10% and 90% points. Its count includes its share of the bonds, so a formally empty shell has one too.", "What a shell has below the lowest energy that is counted, as in the 2s bands of N, O and F, is left out, so its count can be short.", "Energies are from the valence-band top, and states are counted down to −12 eV. A shell may have gaps between its marks, so its centre is a mean and needn't be a level. Weight in a distant band can pull a mark far out, and the centre too.", "The shares of the highest filled and the lowest empty state are means over any states that are degenerate with them. Those within 0.3 eV can differ, since a flatter band nearby can outweigh that state.", "The empty d shell of Sr is projected on for the shares, and not for the counts.", "The d shell of Sr is wide enough to take in part of the neighbours' states, so its weight in the filled states can be too high.", "The remaining notes are on the crystal's structure and ground state.", "The gap in r²SCAN is typically 20 to 30% too narrow, by our tests."], "caution": "Some of these results are doubtful; see the notes after them.", "structure": {"cell": {"a": 10.138, "b": 6.47, "c": 13.371, "beta": 100.31}, "sites": [["Sr", "4e", 0, 0.1136, 0.25], ["Sr", "8f", 0.0596, 0.2359, 0.9955], ["Sr", "8f", 0.155, 0.4233, 0.7145], ["Si", "8f", 0.2247, 0.3649, 0.4258], ["N", "8f", 0.0653, 0.4485, 0.3745], ["N", "8f", 0.1525, 0.055, 0.6437], ["N", "8f", 0.2226, 0.083, 0.4416]], "relaxed_in": "r²SCAN", "starting_structure": "a calculated one from the Materials Project"}, "values": {"filled_shells": {"Si 3p": {"electrons_per_atom": 1.1, "centre_eV": -3.66, "lower_mark_eV": -4.5, "upper_mark_eV": -2.2}, "N 2p": {"electrons_per_atom": 4.7, "centre_eV": -1.98, "lower_mark_eV": -4.6, "upper_mark_eV": -0.6}}, "shares_within_0.3_eV_of_the_valence_band_top_percent": {"N 2p": 86, "Sr 4d": 10, "the rest": 3}, "shares_within_0.3_eV_of_the_conduction_band_bottom_percent": {"Sr 4d": 37, "N 2p": 8, "the rest": 55}, "shares_of_the_highest_filled_state_percent": {"N 2p": 91, "Sr 4d": 5, "the rest": 3}, "shares_of_the_lowest_empty_state_percent": {"Sr 4d": 33, "N 2p": 4, "the rest": 63}}, "ground_state": {"method": "r²SCAN", "program": "our DFT code", "energy_above_hull_meV_per_atom": 0, "magnetic_order": "none"}, "notes_on_the_results": {"notes": ["The rest of the states lies in shells that aren't named, such as most elements' outer s, or in no orbital, as between the atoms. At the conduction-band bottom it is so large that the named shells are a poor description. Most metals' empty p shells aren't projected on, so their neighbours' counts and shares take in part of that weight.", "The remaining notes are on the crystal's structure and ground state.", "Learned potentials relaxed some other structures of this formula and put them higher, and DFT didn't calculate them, so one may still be lower."]}, "run_times": {"this_property": ["Our DFT code, r²SCAN single point with density of states, 2 runs (26 atoms, 75 k-points, 500-point k-mesh for the density of states): 54 to 58 s each on 16 vCPUs (AMD EPYC).", "Of these, the runs added for the analysis of the shells (methods run: r²SCAN) used 15 vCPU-minutes.", "Of these, the runs added for the analysis of the band edges (methods run: r²SCAN) used 14 vCPU-minutes.", "A calculation may also rest on runs that weren't added for it."]}}